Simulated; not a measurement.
{"formula": "BaIn2O4", "space_group": "P2_1/c", "property": "surface energy and band edges", "of": {"face": "(0 1 1)", "termination": "O (out of BaIn2O2), with BaIn2O (out of BaIn2O2) at 0.72 Å and 2 O at 0.91 Å beneath it as cut"}, "method": {"name": "r²SCAN on a slab, with HSE06 for the band edges that are marked so", "program": "dft", "known_error": "In our tests on ten faces, ionisation energies were on average 0.4 eV off in HSE06 and 0.8 in r²SCAN, and up to 1.1 and 1.7 too low (MgO), and seven faces' affinities 0.3 and 0.4 eV off on average, and up to 0.9 and 1.2; the surface energy is untested."}, "notes": ["The band edges are the crystal's own, and leave out the face's states in the gap.", "The cut isn't flat, but goes round some atoms.", "The cut breaks 13.0 Ba–O (2.60 to 3.26 Å) and 11.7 In–O (2.08 to 2.34 Å) bonds per nm², besides 2.6 Ba–O (3.40 Å) and 1.3 In–O (2.66 Å) contacts, for the two new faces together.", "The slab is bare and stoichiometric. A learned potential (PET-OMat) chose its cut and starting positions, from which r²SCAN relaxed it, with its middle held. A reconstruction may have been missed.", "The remaining notes are on the crystal's structure and ground state.", "The gap of an oxide of Zn, Cd, In or tetravalent Sn in r²SCAN is often half the real one."], "caution": "The crystal's structure or ground state is in some doubt; see the notes after the results.", "structure": {"cell": {"a": 10.424, "b": 5.847, "c": 14.478, "beta": 110.06}, "sites": [["Ba", "4e", 0.0799, 0.2438, 0.4384], ["Ba", "4e", 0.2461, 0.7436, 0.3092], ["In", "4e", 0.0821, 0.2433, 0.1864], ["In", "4e", 0.2729, 0.7496, 0.5701], ["In", "4e", 0.3784, 0.2457, 0.6929], ["In", "4e", 0.4445, 0.2462, 0.4462], ["O", "4e", 0.0089, 0.0175, 0.2677], ["O", "4e", 0.0914, 0.6948, 0.4463], ["O", "4e", 0.1881, 0.0419, 0.6149], ["O", "4e", 0.2155, 0.5069, 0.6543], ["O", "4e", 0.2833, 0.2025, 0.8168], ["O", "4e", 0.367, 0.5755, 0.9803], ["O", "4e", 0.419, 0.0523, 0.065], ["O", "4e", 0.4614, 0.5958, 0.1917]], "relaxed_in": "r²SCAN", "starting_structure": "a calculated one from the Materials Project", "slab": {"atoms": 168, "thickness_A": 16.1, "surface_cell": {"a": 10.42, "b": 15.61, "gamma": 108.5}}}, "values": {"surface_energy_J_per_m2": 1.06, "ionisation_energy_eV": 5.32, "electron_affinity_eV": 3.46, "ionisation_energy_hse06_eV": 5.96, "electron_affinity_hse06_eV": 3.25, "gap_at_face_eV": 1.44, "filled_surface_states_above_valence_top_eV": 0.42, "tensile_surface_stress_averaged_over_directions_N_per_m": 0.3, "outer_atoms_move_out_from_slab_middle_A": {"O": 0.08}}, "ground_state": {"method": "r²SCAN", "program": "dft", "energy_above_hull_meV_per_atom": 20, "magnetic_order": "none"}, "notes_on_the_results": {"notes": ["The remaining notes are on the crystal's structure and ground state.", "The crystal lies 20 meV per atom above another structure of this formula, one from OQMD in space group P2_1/m."]}, "run_times": {"this_property": ["The learned potential PET-OMat, first guess at the structure, which DFT may not use (56 atoms): 9 s on 4 vCPUs (Intel Xeon).", "The learned potential PET-OMat, screening and relaxations of candidate slabs, 4 runs: from 94 s (at most 128 atoms, 1 face) to 11 min (at most 128 atoms, 8 faces) on 16 vCPUs, summing to 24 min.", "r²SCAN relaxation in a fixed cell, 6 runs (cell with vacuum): from 37 s (56 atoms, 6 k-points, 7 steps) to 4.1 min (168 atoms, 6 k-points, 8 steps) on 16 vCPUs (AMD EPYC), summing to 14 min.", "r²SCAN single point, 12 runs: from 19 s (56 atoms, 24 k-points) to 3.2 min (168 atoms, 4 k-points, cell with vacuum) on 16 vCPUs, summing to 13 min.", "r²SCAN single point with band energies, 5 runs: from 12 s (56 atoms, 12 k-points, bands at 1 k-point) to 4.9 min (168 atoms, 8 k-points, bands at 18 k-points, cell with vacuum) on 16 vCPUs (AMD EPYC), summing to 14 min.", "HSE06 single point with band energies (56 atoms, 12 k-points, bands at 2 k-points): 67 s on 32 vCPUs (AMD EPYC).", "HSE06 single point, 2 runs (112 atoms, cell with vacuum): 48 min (2 k-points) and 56 min (3 k-points) on 32 vCPUs.", "HSE06 single point (56 atoms, 6 k-points, cell with vacuum): 1.9 h on 16 vCPUs (AMD EPYC).", "Together these used 104 vCPU-hours.", "These runs were for 3 cuts of its faces together."]}}